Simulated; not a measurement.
{"formula": "(TeCl3)(AsF6)", "space_group": "P2_1/c", "property": "relaxed structure and formation energy", "method": {"name": "r²SCAN+rVV10", "program": "dft", "known_error": "On crystals of molecules or chains in our tests, it missed measured formation enthalpies by 0.07 eV per atom and volumes by 3% on average; but in 131 F-rich crystals, r²SCAN+rVV10, mostly without a U, made every volume smaller than the measured one, by 6% on average. Its competing phases and elements may have used any of our builds. Put on one zero, their energies agreed within 0.13 meV per atom in nine of ten, but about one magnetic run in fifty ended in another state."}, "notes": ["The values with spin–orbit coupling rest on a further run, with no atom moved. All the others leave it out.", "The hull is built from a list of measured and predicted phases of these elements, in the same method. Most of those were relaxed by a learned potential and then loosely by DFT, which in a few left the potential's cell as it was.", "The cohesive energy is relative to free atoms, and not to free molecules.", "A label such as Cl1 counts that element's sites, in the structure's order.", "Our list of phases has no other structure of this formula, so none was compared.", "In a crystal of molecules, the gap in r²SCAN+rVV10 was typically 35 to 45% narrower than by G₀W₀ in our tests.", "With spin–orbit coupling a gap in r²SCAN+rVV10 is usually too narrow, so it needn't be nearer the real one than the gap without."], "caution": "Some of these results are doubtful; see the notes after them.", "values": {"formation_energy_eV_per_atom": -1.815, "energy_above_hull_meV_per_atom": 0, "cohesive_energy_eV_per_atom": 3.16, "band_gap_eV": 4.46, "gap_is_direct": true, "least_direct_gap_eV": 4.46, "density_g_per_cm3": 3.4, "volume_Å3_per_atom": 18.79, "magnetic_order": "none", "formation_energy_with_spin_orbit_eV_per_atom": -1.81, "band_gap_with_spin_orbit_eV": 4.25, "least_direct_gap_with_spin_orbit_eV": 4.25, "dimensions_of_bonding": 0, "is_polar": false, "nearest_neighbours_Å": {"As–F": 1.71, "Te–Cl": 2.28}, "neighbours": {"As": "6 F at 1.71 to 1.78 Å [AsF₆ octahedron]", "Te": "3 Cl (1 at 2.28, 1 at 2.29 and 1 at 2.30 Å) and 1 F at 2.63 Å [TeCl₃ trigonal pyramid]", "Cl1, Cl2 and Cl3": "1 Te at 2.28 to 2.30 Å", "F1, F2, F4, F5 and F6": "1 As at 1.71 to 1.78 Å", "F3": "1 As at 1.76 Å and 1 Te at 2.63 Å (As–F–Te 126°)"}, "lowest_mixture_of_other_formulas": [{"formula": "(AsCl4)(AsF6)", "space_group": "P4/n", "share_of_atoms": 0.545, "formation_energy_eV_per_atom": -1.692, "structure_is_from": "the Materials Project"}, {"formula": "TeF4", "space_group": "P2_12_12_1", "share_of_atoms": 0.341, "formation_energy_eV_per_atom": -2.272, "structure_is_from": "the Materials Project"}, {"formula": "TeCl4", "space_group": "C2/c", "share_of_atoms": 0.114, "formation_energy_eV_per_atom": -0.803, "structure_is_from": "the Materials Project"}], "energy_above_that_mixture_meV_per_atom": -26}, "structure": {"cell": {"a": 8.457, "b": 9.795, "c": 11.466, "beta": 119.5}, "sites": [["As", "4e", 0.1048, 0.2079, 0.2231], ["Te", "4e", 0.2521, 0.6382, 0.6877], ["Cl", "4e", 0.2429, 0.6366, 0.1329], ["Cl", "4e", 0.4074, 0.5626, 0.5821], ["Cl", "4e", 0.5035, 0.6546, 0.8965], ["F", "4e", 0.0292, 0.1251, 0.0664], ["F", "4e", 0.0583, 0.0577, 0.2806], ["F", "4e", 0.1207, 0.7385, 0.835], ["F", "4e", 0.1489, 0.1487, 0.6591], ["F", "4e", 0.1701, 0.2136, 0.8745], ["F", "4e", 0.3222, 0.1441, 0.2743]], "relaxed_in": "r²SCAN+rVV10", "before_relaxation": {"source": "a calculated one from the Materials Project", "space_group": "P2_1/c", "cell": {"a": 9.05, "b": 10.246, "c": 11.748, "beta": 118.72}, "sites": [["As", "4e", 0.114, 0.2085, 0.2237], ["Te", "4e", 0.2442, 0.641, 0.6806], ["Cl", "4e", 0.243, 0.6402, 0.1351], ["Cl", "4e", 0.3938, 0.5721, 0.5777], ["Cl", "4e", 0.474, 0.6512, 0.8862], ["F", "4e", 0.019, 0.131, 0.0646], ["F", "4e", 0.0718, 0.0632, 0.2842], ["F", "4e", 0.0917, 0.7314, 0.8143], ["F", "4e", 0.152, 0.1526, 0.6552], ["F", "4e", 0.2017, 0.2184, 0.8774], ["F", "4e", 0.3103, 0.1384, 0.2544]]}}, "notes_on_the_results": {"notes": ["DFT reaches this structure both by itself and after a learned potential has taken the relaxation's first steps. No distortion of lower symmetry was looked for, except any that an order of spins or orbitals brings, so the crystal may be unstable against one.", "Through its 6 F, As shares a corner with 1 Te. Through its 3 Cl and 1 F, Te shares a corner with 1 As.", "The strongest bonds, judged by their lengths, form separate AsF₆ and TeCl₃ groups, and the shortest contact between those is Te–F at 2.63 Å.", "The formation energy is relative to grey As, trigonal Te, Cl₂ molecules and F₂ molecules.", "The relaxed crystal is itself among the listed phases, one from the Materials Project, and the Materials Project or the COD lists a sample in its space group.", "No moments survive from a start with parallel spins.", "The band gap is direct, at the zone-boundary point k = (0.5, 0, 0). Here k is in the reciprocal axes of the conventional cell.", "Its band edges weren't searched for again with spin–orbit coupling, so its gap with that may be too wide."]}, "run_times": {"relaxation_and_ground_state": ["The learned potential PET-MAD, first guess at the structure, which DFT may not use (44 atoms): 37 s on 4 vCPUs (Intel Xeon).", "r²SCAN+rVV10 single point, 3 runs (44 atoms, 12 k-points): from 5 s to 40 s (spin-polarised) on 16 vCPUs, summing to 69 s.", "r²SCAN+rVV10 relaxation, 4 runs (44 atoms): from 7 s (12 k-points, 2 steps) to 69 s (12 k-points, 9 steps) on 16 vCPUs, summing to 2.1 min.", "r²SCAN+rVV10 single point with band energies, 2 runs (44 atoms, 12 k-points): 21 s (bands at 50 k-points) and 47 s (bands at 22 k-points) on 16 vCPUs.", "r²SCAN+rVV10+SOC single point with band energies (44 atoms, 12 k-points, bands at 13 k-points): 1.9 min on 16 vCPUs (Intel Xeon).", "Together these used 1.7 vCPU-hours."]}}